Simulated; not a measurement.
{"formula": "La2Ti2O7", "space_group": "P2_1", "property": "point defect", "of": {"defect": "Cl on O's site", "site": ["O", "2a", 0.4033, 0.7633, 0.0611]}, "method": {"name": "r²SCAN supercell at one k-point, searched from several starting structures in PBEsol, corrected for its size, and set against HSE06's band edges, with the energies of the states that are stable or nearly so from a larger supercell of 176 atoms", "program": "VASP 6.6.1, with our DFT code for the band edges and the permittivity, and pydefect 0.10.1 for the correction", "known_error": "Twenty donors' levels were 0.15 eV from measured ones on average, but the seven deeper than 0.1 eV were 0.4 off and the worst 1.4; formation energies were 0.5 eV off for Schottky and Frenkel pairs, nearly all in halides, and a like calculation of neutral oxygen vacancies was 0.8 eV off; those tests had no larger supercell."}, "notes": ["Only the nearest neighbours are listed, so longer bonds may be left out. An element's sites are numbered in the order in which the structure lists them. In such a compound of Ti, HSE06's gap may be too wide as well as too narrow, and the levels' depths err with it. The edges' error also passes into the formation energies of charged states, and of those with a shallow or localised carrier.", "The remaining notes are on the crystal's structure and ground state.", "In a wide-gap oxide of Ti, V, Nb, Ta, Mo or W, the gap in r²SCAN is typically 0 to 15% below the measured edge of absorption, by our tests."], "caution": "Some of these results are doubtful; see the notes after them.", "values": {"host_band_gap_eV": 4.48, "stable_charges": [1], "further_charges_may_be_stable": true, "transition_levels": [], "formation_energy_with_fermi_level_at_valence_band_top_eV": {"+1": -2.3}, "formation_energy_with_fermi_level_in_mid_gap_eV": -0.05, "growth_for_these_energies": {"favours_the_defect": "most", "chemical_potentials_from_elements_at_0_K_eV": {"Cl": -2.62, "O": -4.15}, "in_equilibrium_with": ["solid LaOCl from the Materials Project", "solid LaTi₂O₅ (structure by analogy)"]}}, "structure": {"cell": {"a": 7.784, "b": 5.564, "c": 13.078, "beta": 98.57}, "sites": [["La", "2a", 0.1474, 0, 0.0819], ["La", "2a", 0.2267, 0.5906, 0.4026], ["La", "2a", 0.2792, 0.0963, 0.6148], ["La", "2a", 0.3505, 0.5429, 0.8894], ["Ti", "2a", 0.0318, 0.5845, 0.6193], ["Ti", "2a", 0.0775, 0.0533, 0.8225], ["Ti", "2a", 0.4168, 0.5491, 0.1741], ["Ti", "2a", 0.4726, 0.0858, 0.379], ["O", "2a", 0.0334, 0.3308, 0.5178], ["O", "2a", 0.0297, 0.8959, 0.686], ["O", "2a", 0.0864, 0.7929, 0.9076], ["O", "2a", 0.1033, 0.3861, 0.7266], ["O", "2a", 0.1216, 0.2734, 0.9303], ["O", "2a", 0.1741, 0.6319, 0.1952], ["O", "2a", 0.2233, 0.0508, 0.3924], ["O", "2a", 0.2733, 0.6612, 0.5932], ["O", "2a", 0.3274, 0.0217, 0.8084], ["O", "2a", 0.3834, 0.2782, 0.1028], ["O", "2a", 0.4033, 0.7633, 0.0611], ["O", "2a", 0.4381, 0.4001, 0.3154], ["O", "2a", 0.476, 0.3302, 0.5197], ["O", "2a", 0.4897, 0.8919, 0.2704]], "relaxed_in": "r²SCAN", "starting_structure": "a measured one from the Crystallography Open Database"}, "ground_state": {"method": "r²SCAN", "program": "our DFT code", "energy_above_hull_meV_per_atom": 0, "magnetic_order": "none"}, "notes_on_the_results": {"notes": ["Charges from +1 to −1 were calculated, in a supercell of 88 atoms whose images lie 9.6 Å apart. There, at one mean-value k-point, away from Γ, VASP relaxed 35 defect structures with PBEsol, and then, with r²SCAN, the best at each charge that the defect held. A relaxation stops, often at its first step in the second functional, once it is predicted to gain under 4 meV more in the first or 8 meV in the second, and that gain is counted. One that runs out of steps may have up to 50 meV left. The size correction (after Kumagai and Oba) uses a static permittivity of 39 to 93 by axis. Each of three sites of O had its own search through the charges. The numbers here are for the site O11, on which the defect costs least in r²SCAN, to within 0.05 eV, at a charge of 0. Of the 14 sites that O has, only three were calculated.", "Aligned by the mean electrostatic potential, HSE06's valence-band top lies 0.69 eV below r²SCAN's, and its conduction-band bottom 0.50 eV above r²SCAN's, whose gap is 3.30 eV with the supercell's settings. Unless it is said below, a deep level stays put while those edges move, so its depth changes by that edge's shift.", "With r²SCAN, VASP also relaxed the states that are stable or nearly so in a larger supercell, of 176 atoms whose images lie 13.6 Å apart, and corrected them likewise. That changed their energies by 0.00 eV at +1 and −0.02 eV at 0 with the electron trapped. The results include those changes, while the structures, the relaxation that follows a capture and any other state's energy are the first cell's. Counting from the valence-band top, the first cell alone gave (+1/0) at 4.06 eV. Not all of that is settled.", "It isn't known whether the defect can turn negative.", "At a charge of +1, it has 1 Ti at 2.41 Å, 1 O at 2.78 Å and 3 La at 2.80 to 2.83 Å, where O had 1 Ti at 1.89 Å, 3 La at 2.44 to 2.54 Å and 1 O at 2.90 Å, and lies 0.4 Å off the site. At a charge of 0 the defect has the localised electron. 64% of its orbital is on one Ti, with 18% in all on two more Ti nearby. The first Ti's 5 bonds to O, of 1.76 to 2.25 Å, change by between −0.04 and +0.09 Å, and its bond to Cl, of 2.41 Å, hardly changes.", "The following capture's numbers are only for information, and aren't settled, since the energy of one of its two charges isn't. At a charge of 0 the defect can capture a hole from the valence-band top, which frees 4.05 eV. The atoms then move, by 1.8 amu^½ Å in mass-weighted distance, and give 0.62 eV to phonons, so the emission peaks at 3.43 eV. Of that relaxation, 0.25 eV is the correction for the cell's size, mostly for the ions' polarisation beyond it. The motion and its forces are only those within the cell. By the forces that set off that motion, the phonons' mean energy is 78 meV, and so the Huang–Rhys factor is 7.9. That makes the band 0.52 eV wide at half its height in the cold, and 0.54 eV at 300 K. The two states' parabolas cross 4.7 eV up, which is the classical barrier to capture without light. Any error in HSE06's gap passes into these energies.", "At a charge of −1 the extra electrons spread widely from each of the search's usual starting structures that settled in PBEsol, whose conduction band lies too low. A DX centre isn't ruled out.", "The levels on the other sites are only for information, and are from r²SCAN's energies in the first supercell, counted from HSE06's valence-band top. On O7 it costs 0.61 eV more in mid-gap, and has (+1/0) at 4.04 eV. On O8 it costs 1.73 eV more in mid-gap, and has (+1/0) at 4.05 eV.", "An electron traps itself beside it by 0.44 eV, and in the perfect crystal by 0.32 eV, so the defect hardly binds it, and the energy and levels at a charge of 0 aren't counted.", "These numbers aren't settled, and are only for information. With the Fermi level at the valence-band top, the formation energy came out at 1.75 eV at a charge of 0. A localised carrier's energy is from an orbital of the distorted cell without it, and moves with its band edge from r²SCAN to HSE06. Counted from the valence-band top, the runs put the level (+1/0) at 4.05 eV.", "Cl₂ and O₂ are taken as no richer than at 1000 K and 1 bar, and all else is at 0 K. With the Fermi level less than 2.30 eV above the valence-band top its energy is below zero, so it would form until it had pushed the Fermi level back. The supercell's shape and volume were held, and the strain around this Cl reaches its images, so the formation energies may be too high or too low."]}, "run_times": {"this_property": ["Our DFT code, r²SCAN single point (44 atoms, 18 k-points): 28 s on 4 vCPUs (Intel Xeon 6975P-C).", "Our DFT code, HSE06 single point with band energies (44 atoms, 12 k-points, bands at 7 k-points): 14 min on 16 vCPUs (AMD EPYC).", "Our DFT code, r²SCAN single point with band energies (44 atoms, 36 k-points, bands at 4 k-points): 53 s on 4 vCPUs (AMD EPYC 9R45).", "Our DFT code, r²SCAN DFPT Γ-point phonons, permittivity and Born charges with their ground state (44 atoms, 18 k-points, further k-points of its own for the field's response): 3.8 min on 16 vCPUs (AMD EPYC).", "Our DFT code, r²SCAN DFPT Γ-point phonons with their ground state (44 atoms, 72 k-points): 27 min on 16 vCPUs (AMD EPYC).", "pydefect, finite-size charge corrections, 43 runs: 2 to 6 s each on 4 vCPUs, summing to 1.7 min.", "Its runs, timed or not, include those on the perfect crystal, and any on an element, but not those behind its hull of competing phases."]}}